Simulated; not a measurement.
{"formula": "SbAsSe3", "space_group": "P2_1/m", "property": "lattice thermal conductivity", "of": {"temperature_K": 300}, "method": {"name": "harmonic phonons by finite displacements in r²SCAN+rVV10", "program": "Our DFT code for the forces and phonopy 4.13 for the interpolation, with our own scripts for the force constants and sums", "known_error": "In our tests of r²SCAN, 11 of 136 crystals with a measured structure had an imaginary mode, and in 7 crystals whose lowest mode was at 20i to 73i cm⁻¹, VASP's lay within 9 cm⁻¹ of it."}, "notes": ["Wavevectors q are in the reciprocal axes of the conventional cell.", "The values leave out spin–orbit coupling."], "caution": "Some of these results are doubtful; see the notes after them.", "structure": {"cell": {"a": 6.014, "b": 3.999, "c": 10.818, "beta": 87.35}, "sites": [["Sb", "2e", 0.2708, 0.25, 0.4328], ["As", "2e", 1.0042, 0.25, 0.8567], ["Se", "2e", 0.625, 0.25, 0.7427], ["Se", "2e", 0.764, 0.25, 1.0446], ["Se", "2e", 0.8611, 0.25, 0.3755]], "relaxed_in": "r²SCAN+rVV10", "starting_structure": "a calculated one from the Alexandria database"}, "values": {"conductivity_W_per_m_K": null}, "ground_state": {"method": "r²SCAN+rVV10", "program": "our DFT code", "energy_above_hull_meV_per_atom": 102, "magnetic_order": "none"}, "notes_on_the_results": {"notes": ["No conductivity was calculated, since the Boltzmann equation needs every phonon to be real.", "There are imaginary modes at 6 of the 8 wavevectors that were calculated. The lowest calculated mode is 45i cm⁻¹ at q = (1/2, 1/2, 1/2). It has 75% of its kinetic energy on Se, 15% on As and 10% on Sb. Se moves furthest. So the crystal would distort at 0 K, unless zero-point motion prevents it. Heat can make such a structure stable, which harmonic phonons can't show.", "The remaining notes are on the crystal's structure and ground state.", "The crystal's relaxation moved far from the starting structure.", "Another structure of this formula, one from Alexandria in space group Pnma, lies 88 meV per atom below the crystal.", "In r²SCAN+rVV10, a gap as narrow as this crystal's is often half the real one, or less."]}, "run_times": {"this_property": ["Our DFT code, r²SCAN+rVV10 single point, 83 runs: from 9 s (10 atoms, 240 k-points) to 60 s (20 atoms, 120 k-points) on 16 vCPUs (AMD EPYC), summing to 54 min.", "Our DFT code, r²SCAN DFPT permittivity and Born charges with their ground state (10 atoms, 144 k-points, 900-point k-mesh for the density and further k-points of its own for the field's response): 6.6 min on 16 vCPUs (AMD EPYC).", "phonopy, phonon spectrum and thermal properties from given force constants (10 atoms): 2 s on 4 vCPUs (Intel Xeon).", "phonopy, phonon density of states from given force constants (10 atoms): 2 s on 4 vCPUs (AMD EPYC).", "Together these used 16 vCPU-hours."]}}